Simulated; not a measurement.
{"formula": "Na2PaBr6", "space_group": "P-31c", "property": "refractive index and optical absorption", "method": {"name": "r²SCAN+rVV10 by independent particles, moved to HSE06's gap, without excitons, local fields, phonons or spin–orbit coupling", "program": "dft", "known_error": "We have no test on magnets, and in our tests on 54 other crystals with direct gaps over 1.2 eV, it missed the refractive index measured below the gap by 3% on average."}, "notes": ["Spin–orbit coupling, which is left out, splits a partly filled f shell, and may change the gap and this spectrum markedly.", "The onsets share the error of HSE06's gap. We have no test on such magnets, and in our tests on four magnetic dioxides of actinides HSE06 missed the measured gap by 0.3 eV on average.", "The remaining notes are on the crystal's structure and ground state.", "Few compounds of Pa have been made, so a missing competing phase is likelier than usual.", "A partly filled 5f shell has several states in r²SCAN, and a calculation can end in one that is up to 0.1 eV per atom above the lowest, with another gap and another ranking of the magnetic orders.", "r²SCAN puts the filled 5f levels of protactinium too high and the empty ones too low, so the real gap may be much wider than r²SCAN's, as it was by 1.5 to 2 eV in our tests of three dioxides.", "With spin–orbit coupling a gap in r²SCAN+rVV10 is usually too narrow, so it needn't be nearer the real one than the gap without.", "r²SCAN+rVV10 can choose the wrong magnetic order, or give one to a crystal that really has none."], "caution": "Some of these results are doubtful; see the notes after them.", "structure": {"cell": {"a": 7.276, "c": 12.608}, "sites": [["Na", "2a", 0, 0, 0.25], ["Na", "2c", "1/3", "2/3", 0.25], ["Pa", "2d", "2/3", "1/3", 0.25], ["Br", "12i", 0.0153, 0.3477, 0.6238]], "relaxed_in": "r²SCAN+rVV10", "starting_structure": "a guess, made by putting other elements into another crystal's structure, and relaxing or resizing it with learned potentials"}, "values": {"refractive_index_at_long_wavelengths": 1.74, "electronic_permittivity": 3.03, "refractive_index_at_589_nm": 1.77, "refractive_index_at_589_nm_by_polarisation": {"across c": 1.78, "along c": 1.76}, "birefringence_at_long_wavelengths": 0.016, "birefringence_at_589_nm": 0.018, "abbe_number": 38, "onset_of_direct_absorption_at_1_per_μm_eV": 4.6, "onset_above_band_gap_eV": 1.22, "onset_of_direct_absorption_at_10_per_μm_eV": 4.86, "direct_absorption_at_589_nm_per_μm": 0, "efficiency_of_an_ideal_solar_cell_0.5_μm_thick_by_direct_absorption_percent": 0.2}, "ground_state": {"method": "r²SCAN+rVV10", "program": "dft", "energy_above_hull_meV_per_atom": 0, "magnetic_order": "ferromagnetic", "kind_of_order_is_decided_in_this_method": false}, "notes_on_the_results": {"notes": ["Every transition is moved up by 2.10 eV, which makes the least direct gap 3.39 eV, as in HSE06. That is also its band gap.", "The transition across r²SCAN+rVV10's least direct gap, at L, is forbidden or nearly so: its Kane energy 2|p|²/m is under 0.01 eV. No transition at that point up to 3.0 eV higher has a mean Kane energy of 1 eV.", "Direct absorption that is under 1 per μm, but can still matter in a thick piece, begins at the least direct gap of 3.39 eV.", "Some polarisation reaches 1 per μm at 4.60 eV, and at 4.72 eV all of them do, a spread of 0.12 eV. By axis, it is first reached at 4.60 eV across c and 4.72 eV along c.", "Up to 10 eV, the mean ε₂, smoothed by 0.1 eV, has peaks of 0.40 at 4.8 eV, 2.1 at 6.4 eV and 5.2 at 8.0 eV.", "The shift exceeds the gap that it corrects, so the strength of the absorption near the edge is uncertain. Where that absorption is strong, the index is uncertain too, even at long wavelengths. In a magnet one shift for all transitions is crude, and those within an ion's own shell, which colour many such crystals, are missing. Local fields would lower the index and the absorption most for light polarised perpendicular to its layers. In our tests on four layered semiconductors, that index less the one within the layers was 0.2 to 0.6 too high, so a large birefringence may be half the real one, and a small one many times too small or of the wrong sign. With Pa, spin–orbit coupling could lower the edge by anything from almost nothing to about 1.2 eV, and no value from this spectrum is corrected for that. If p, d or f levels of Pa form a band edge, spin–orbit coupling mixes them, which can brighten a weak or forbidden transition, though not one that parity forbids, and can shrink the spread between polarisations. r²SCAN+rVV10 misplaces the f levels of Pa, so the transitions from or to them are unreliable.", "The remaining notes are on the crystal's structure and ground state.", "The ground state's moments on protactinium are the spins alone, without the orbital moments that spin–orbit coupling brings. The real moments on protactinium, and their order, may be quite different, or they may vanish.", "The magnetic order is undecided, since the lowest states are too close to rank with confidence. The spins lie 7.3 Å or more apart and hardly couple, so they would be paramagnetic at all but the lowest temperatures."]}, "run_times": {"this_property": ["HSE06 single point with band energies (18 atoms, 18 k-points, bands at 3 k-points, spin-polarised): 6.0 min on 16 vCPUs (Intel Xeon).", "HSE06 single point with band energies (18 atoms, 18 k-points, bands at 3 k-points, spin-polarised): 3.0 min on 32 vCPUs (Intel Xeon).", "PBEsol+U single point, 2 runs (18 atoms, 2×2×2 k-mesh, spin-polarised): 18 to 31 s each on 4 vCPUs (Intel Xeon).", "PBEsol+U search for the lowest filling of the orbitals (18 atoms, 2×2×2 k-mesh, spin-polarised, light settings): 83 s on 4 vCPUs (Intel Xeon).", "r²SCAN+rVV10 single point with independent-particle optics, 2 runs (18 atoms, 75 k-points, spin-polarised): 25 s (1 k-point for the optics, 54 empty bands) and 7.8 min (124 empty bands, k·p interpolation between the k-points) on 16 vCPUs.", "Together these used 5.6 vCPU-hours."]}}